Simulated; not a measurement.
{"subject": "Diffusion of one Au adatom on bare Ge(100), with buckled dimers (p(2×2))", "series": ["Adatoms on bare Ge(100), with buckled dimers (p(2×2)), in which the adatom changes", "Au adatoms on bare faces of compounds and semiconductors, in which the substrate changes"], "substrate": "The cell has Ge₅₆H₁₆ and one adatom, in 11.31 × 11.31 Å at 90°, and is 25.2 Å high. The slab was cut from the bulk crystal, with 7 atomic layers and an H-capped back. The lowest 2 layers and their H are held. Its lattice constants are r²SCAN+rVV10's. The p(2×2) buckling stands in for the real face's closely related c(4×2). The clean slab was relaxed in each semilocal method, also from one random shake, after which it distorted by up to 0.13 Å in PBEsol (which lowers the cell by 0.02 eV). Each method keeps its own lowest structure, and the others' began from r²SCAN+rVV10's.", "method": {"r²SCAN+rVV10": "Plane-wave PAW in the DFT code, with a cutoff of 510 eV (the middle of a smooth one), 2 × 2 k-points shifted off Γ, Gaussian smearing of 0.01 eV extrapolated to zero, and a dipole correction. Spin is collinear, with a free moment. Each site and saddle is converged to 0.03 eV/Å on DFT's own forces, and each saddle's DFT curvature along its path is negative or nearly zero, unless a doubt says otherwise. Forces had an SCF tolerance of 1e-6 eV an atom, which is looser than the default. Each energy had the default, and the program's search for lower electronic states.", "rev-vdW-DF2": "Converged in the same way in the same cell, with a cutoff of 510 eV. r²SCAN+rVV10's points didn't give its barriers, so it had a search of its own, from those paths.", "PBEsol": "Converged in the same way in the same cell, with a cutoff of 510 eV. r²SCAN+rVV10's points didn't give its barriers, so it had a search of its own, from those paths.", "HSE06+D3(BJ)": "Single points on r²SCAN+rVV10's structures, at 510 eV, with the search for lower electronic states. D3 has its published weights, under which its coefficients can jump along a path, so the barriers are HSE06's without it. Only each route's highest saddle was repeated.", "search": "The learned potential PET-MAD-S v1.6.0, corrected to this case's 744 r²SCAN+rVV10 points, proposed the structures. From 19 unlike places it found 38 sites and traced 213 paths between sites. Exchange with the surface's atoms isn't covered. Every energy here is DFT's, but which sites a saddle joins, and the stability of each point in other directions, rest on that corrected potential. Routes that stop at a minimum beneath the surface weren't sought.", "left_out": "The energies have no zero-point or thermal part, and no spin–orbit coupling. The cell is neutral, and the surface has no defects but those named."}, "known_errors": ["Against 87 measured barriers on flat faces, mostly of metals, r²SCAN+rVV10's median error is 26% (0.08 eV), more often too high than too low, which misses our mark of 20%. Between cases that share an adatom or a substrate and differ by over 0.1 eV, it has the right order in 169 of 186 pairs, with a mean error of 47% of the mean difference. The measurements have errors too, and those of different laboratories sometimes differ severalfold. Only 9 of them aren't on metals (Ge(001), Si(001), TiO2(110), graphene), and there the median error is 31% (0.09 eV), or 26% in PBEsol.", "Against 26 measured adsorption energies of metal atoms, nearly all on metals, r²SCAN+rVV10's median error is 26% (0.53 eV; always guessing the measured median gives 15%), and it binds too strongly in 21. That misses our mark of 10%.", "A harder search from other starts, begun on another potential, was made for 19 random cases of this sort (4 slower ones, on the less symmetric faces above all, had not ended, and may do worse). It changed 1 of 18 barriers by over 0.03 eV (+0.12 eV), and 3 more had a value in only one of the searches. Rearranged structures are only met by chance, and it met one over 0.1 eV below the usual search's lowest in 4 of those cases. In one its lowest site was 0.1 eV (3%) lower.", "Thicker or wider slabs of this sort weren't tried with an adatom."], "meanings": "An adsorption energy is from the clean slab and the free atom, and is negative where the atom binds. A barrier for hopping is the highest saddle on the lowest route that was found from the adatom's lowest site to a copy of it, less that site's energy. A structure counts as rearranged, and not as a site, if an atom of the slab has left its place, or if the adatom lies over 2 Å below where it would touch the slab from above (by covalent radii).", "doubts": ["Some of these results are doubtful; see the notes after them."], "energies_eV": {"barrier for hopping, in the easiest direction": {"r²SCAN+rVV10": 0.571, "rev-vdW-DF2": 0.526, "HSE06": 0.506}, "barrier for hopping, in any other direction": {"r²SCAN+rVV10": 0.627, "HSE06": 0.506}, "adsorption energy": {"r²SCAN+rVV10": -3.134, "rev-vdW-DF2": -2.932, "PBEsol": -3.156, "HSE06+D3(BJ)": -2.789}}, "not_found": ["PBEsol has no barrier for hopping in the easiest direction, as its search ended with no route whose site and highest saddle it had both matched to converged ones.", "rev-vdW-DF2 has no barrier for hopping in any other direction, as its search was stopped before it had converged both the site and the saddle."], "agreement_between_methods": ["The barrier for hopping spans 0.065 eV among these 3 methods, or 12% of their mean size.", "The adsorption energy spans 0.367 eV among these 4 methods, or 12% of their mean size.", "They agree on the sign of each energy that more than one of them gives."], "rates_per_second": {"about": "At 25, 100, 250 and 400 °C, for crossing one copy of that saddle from the site that its barrier counts from, by transition-state theory with no tunnelling or recrossing. Every method takes r²SCAN+rVV10's prefactors, which treat the adatom alone, on a held slab, as a quantum harmonic oscillator. The prefactors haven't been checked against measurements, and an error of 0.1 eV in a barrier changes a rate 49-fold at 25 °C and 5.6-fold at 400 °C.", "hopping, in the easiest direction": {"prefactor": "1.8e12, 1.8e12, 1.8e12, 1.8e12 (from vibrations of 1.3, 2.1 and 3.3 THz at the site, and 2.0 and 2.6 THz across the saddle)", "r²SCAN+rVV10": "4.0e2, 3.4e4, 5.6e6, 9.4e7", "rev-vdW-DF2": "2.3e3, 1.4e5, 1.5e7, 2.0e8", "HSE06": "5.0e3, 2.6e5, 2.4e7, 2.9e8", "fastest_over_slowest": "13, 7.5, 4.2, 3.1"}, "hopping, in any other direction": {"prefactor": "3.7e12, 3.7e12, 3.7e12, 3.7e12 (from vibrations of 1.3, 2.1 and 3.3 THz at the site, and 0.7 and 3.7 THz across the saddle)", "r²SCAN+rVV10": "9.2e1, 1.2e4, 3.3e6, 7.4e7", "HSE06": "1.0e4, 5.4e5, 4.9e7, 6.0e8", "fastest_over_slowest": "1.1e2, 43, 15, 8.1"}}, "routes_in_r²SCAN+rVV10": {"barrier for hopping, in the easiest direction": "The route runs along the dimer rows. On the corrected potential the route has 14 moves, of 0.1, 1.6, 2.0, 1.3, 0.8, 1.3, 2.0, 2.0, 1.3, 0.8, 1.3, 2.0, 1.6 and 0.1 Å, and advances by (5.7, 5.7) Å. A move of under 0.3 Å is the surface's own rearrangement, such as a dimer's flip.", "barrier for hopping, in any other direction": "The route runs across the dimer rows. On the corrected potential the route has 10 moves, of 0.1, 1.6, 2.0, 1.3, 0.8, 1.3, 2.0, 1.6, 3.9 and 0.1 Å, and advances by (-11.3, 0.0) Å. A move of under 0.3 Å is the surface's own rearrangement, such as a dimer's flip."}, "sites_and_saddles_in_r²SCAN+rVV10": {"lowest site": {"nearest_neighbours_A": "1 Ge at 2.45, 1 Ge at 2.51", "height_over_the_clean_slab's_outermost_atom_A": 0.65, "most_displaced_atom_of_the_slab": "Ge, by 0.89 Å", "adatom's_Bader_charge_e": -0.33, "adatom's_Hirshfeld_moment_muB": 0.02, "cell's_moment_muB": 1.0, "highest_filled_and_lowest_empty_level_at_the_sampled_k_points_from_the_vacuum_eV": {"r²SCAN+rVV10": [-5.05, -4.58], "HSE06+D3(BJ)": [-5.14, -4.35]}, "atoms_around_the_adatom_A": "Au 0.00 0.00 0.00; Ge 1.57 -1.57 -1.02; Ge -1.68 1.68 -0.81; Ge -0.09 2.82 -2.34; Ge -2.82 0.09 -2.34; Ge 2.95 0.00 -2.30; Ge -0.01 -2.96 -2.30; Ge 1.46 1.42 -3.64; Ge -1.42 -1.46 -3.64"}, "saddle of the hop in the easiest direction": {"energy_over_the_lowest_site_eV": 0.571, "nearest_neighbours_A": "1 Ge at 2.51, 1 Ge at 2.56", "height_over_the_clean_slab's_outermost_atom_A": 1.19, "most_displaced_atom_of_the_slab": "Ge, by 0.95 Å, with its neighbours 1 Ge at 2.53, 1 Ge at 2.56, 1 Ge at 2.57, 1 Au at 3.05 Å", "adatom's_Bader_charge_e": -0.33, "adatom's_Hirshfeld_moment_muB": 0.16, "cell's_moment_muB": 1.0, "highest_filled_and_lowest_empty_level_at_the_sampled_k_points_from_the_vacuum_eV": {"r²SCAN+rVV10": [-4.99, -4.7], "HSE06+D3(BJ)": [-4.99, -4.5]}, "adatom's_rough_share_of_the_motion_along_the_path": 0.77, "atoms_around_the_adatom_A": "Au 0.00 0.00 0.00; Ge 1.12 1.69 -1.48; Ge -1.40 -1.10 -1.83; Ge 0.37 -2.81 -1.14; Ge -0.60 0.85 -3.06; Ge 2.96 0.14 -2.09; Ge 2.00 -1.94 -2.86"}, "saddle of the hop in another direction": {"energy_over_the_lowest_site_eV": 0.627, "nearest_neighbours_A": "1 Ge at 2.36", "height_over_the_clean_slab's_outermost_atom_A": 1.56, "most_displaced_atom_of_the_slab": "Ge, by 0.96 Å, with its neighbours 1 Ge at 2.50, 1 Ge at 2.55, 1 Ge at 2.56 Å", "adatom's_Bader_charge_e": -0.33, "adatom's_Hirshfeld_moment_muB": 0.01, "cell's_moment_muB": 1.0, "highest_filled_and_lowest_empty_level_at_the_sampled_k_points_from_the_vacuum_eV": {"r²SCAN+rVV10": [-4.93, -4.28], "HSE06+D3(BJ)": [-4.97, -4.01]}, "adatom's_rough_share_of_the_motion_along_the_path": 0.93, "atoms_around_the_adatom_A": "Au 0.00 0.00 0.00; Ge 0.17 1.18 -2.03; Ge -2.31 -1.61 -1.55; Ge -0.78 -0.69 -3.30; Ge -1.51 3.06 -1.96; Ge 2.15 2.15 -3.14"}, "other site 1": {"energy_over_the_lowest_site_eV": 0.109, "nearest_neighbours_A": "1 Ge at 2.38, 1 Ge at 2.40", "height_over_the_clean_slab's_outermost_atom_A": 1.02, "most_displaced_atom_of_the_slab": "Ge, by 1.11 Å, with its neighbours 1 Au at 2.38, 2 Ge at 2.46 Å", "adatom's_Bader_charge_e": -0.4, "adatom's_Hirshfeld_moment_muB": 0.06, "cell's_moment_muB": 1.0, "highest_filled_and_lowest_empty_level_at_the_sampled_k_points_from_the_vacuum_eV": {"r²SCAN+rVV10": [-4.92, -4.63]}, "atoms_around_the_adatom_A": "Au 0.00 0.00 0.00; Ge -1.37 1.38 -1.38; Ge 1.53 -1.53 -1.05; Ge 0.10 -2.79 -2.65; Ge 2.79 -0.10 -2.65; Ge -2.81 -0.16 -2.65; Ge 0.16 2.81 -2.65"}, "other site 2": {"energy_over_the_lowest_site_eV": 0.113, "nearest_neighbours_A": "1 Ge at 2.39, 1 Ge at 2.40", "height_over_the_clean_slab's_outermost_atom_A": 1.02, "most_displaced_atom_of_the_slab": "Ge, by 1.35 Å, with its neighbours 1 Au at 2.40, 2 Ge at 2.49 Å", "adatom's_Bader_charge_e": -0.4, "adatom's_Hirshfeld_moment_muB": 0.06, "cell's_moment_muB": 1.0, "highest_filled_and_lowest_empty_level_at_the_sampled_k_points_from_the_vacuum_eV": {"r²SCAN+rVV10": [-4.92, -4.62]}, "atoms_around_the_adatom_A": "Au 0.00 0.00 0.00; Ge -1.37 1.37 -1.39; Ge 1.53 -1.53 -1.04; Ge 2.79 -0.10 -2.64; Ge 0.10 -2.79 -2.64; Ge 0.16 2.82 -2.65; Ge -2.82 -0.16 -2.65"}}, "in_the_other_searches": {"rev-vdW-DF2": {"lowest site": {"nearest_neighbours_A": "1 Ge at 2.48, 1 Ge at 2.57", "size_of_the_adatom's_moment_muB": 0.0}, "saddle of the easiest hop": {"nearest_neighbours_A": "2 Ge at 2.60, 1 Ge at 2.92, 1 Ge at 2.93", "size_of_the_adatom's_moment_muB": 0.0}}, "PBEsol": {"lowest site": {"nearest_neighbours_A": "2 Ge at 2.50", "size_of_the_adatom's_moment_muB": 0.0}}}, "clean_surface": {"band_edges_on_a_Γ_centred_2x2_mesh_from_the_vacuum_eV": {"r²SCAN+rVV10": [-4.95, -4.65], "HSE06+D3(BJ)": [-5.05, -4.41]}, "the_same_at_the_k_points_of_the_adatom's_runs,_which_can_miss_the_edges": {"r²SCAN+rVV10": [-5.0, -4.58], "HSE06+D3(BJ)": [-5.1, -4.34]}}, "free_atom": {"moment_muB": {"r²SCAN+rVV10": 1.0, "rev-vdW-DF2": 1.0, "PBEsol": 1.0, "HSE06+D3(BJ)": 1.0}}, "notes_on_the_results": {"doubts": ["The search in r²SCAN+rVV10 and rev-vdW-DF2 ended with a site or path that DFT hadn't converged and that might change a barrier.", "The search in r²SCAN+rVV10, rev-vdW-DF2 and PBEsol stopped at its limit of paths or time, with rival routes untraced, so a barrier may be too high, and the direction that is called the easiest is only the easiest that was found.", "At the saddle of the hop in the easiest direction an atom far from the adatom has moved by 0.9 Å, so its energy probably depends on the cell's size.", "At the saddle of the hop in another direction an atom far from the adatom has moved by 0.9 Å, so its energy probably depends on the cell's size.", "At the other site 2 an atom far from the adatom has moved by 0.9 Å, so its energy probably depends on the cell's size."]}, "run_times": ["r²SCAN+rVV10 relaxation of a clean slab (72 atoms): 146 s on 16 vCPUs (AMD EPYC).", "search for sites and paths on the learned potential PET-MAD-S v1.6.0 (73 atoms): 299 s on 8 vCPUs (AMD EPYC).", "r²SCAN+rVV10 single points that steer the search in the DFT code, 53 runs (73 atoms): 63 to 714 s each on 16 vCPUs (AMD EPYC, AMD EPYC 9755, Intel Xeon, Intel Xeon 6975P-C, Intel Xeon Platinum 8488C).", "search for sites and paths on the learned potential PET-MAD-S v1.6.0, corrected to the DFT points so far (73 atoms): 3,849 s on 8 vCPUs (Intel Xeon).", "search for sites and paths on the learned potential PET-MAD-S v1.6.0, corrected to the DFT points so far, 23 runs (73 atoms): 2,163 to 11,477 s each on 16 vCPUs (AMD EPYC, Intel Xeon).", "r²SCAN+rVV10 points that settle a minimum, and its search for lower states, in the DFT code, 5 runs (73 atoms): 573 to 1,342 s each on 16 vCPUs (AMD EPYC, Intel Xeon).", "r²SCAN+rVV10 points that settle a saddle, and its search for lower states, in the DFT code, 11 runs (73 atoms): 237 to 3,010 s each on 16 vCPUs (AMD EPYC, Intel Xeon).", "r²SCAN+rVV10 single points that steer the search in the DFT code, 120 runs (73 atoms): 10 to 48 s each on one H100.", "r²SCAN+rVV10 points that settle a saddle, and its search for lower states, in the DFT code, 38 runs (73 atoms): 30 to 405 s each on one H100.", "r²SCAN+rVV10 points that settle a minimum, and its search for lower states, in the DFT code, 7 runs (73 atoms): 34 to 59 s each on one H100.", "r²SCAN+rVV10 single point of a clean slab, with the search for lower states, in the DFT code (72 atoms): 133 s on 16 vCPUs (AMD EPYC).", "r²SCAN+rVV10 states of a free atom in the DFT code (1 atoms): 33 s on 8 vCPUs (AMD EPYC).", "r²SCAN+rVV10 single point of a clean slab, for its band edges, in the DFT code (72 atoms): 8 s on one H100.", "r²SCAN+rVV10 single points for the adatom's vibrations in the DFT code, 3 runs (73 atoms): 29 to 57 s each on one H100.", "rev-vdW-DF2 relaxation of a clean slab, 2 runs (72 atoms): 37 to 147 s each on 16 vCPUs (AMD EPYC).", "rev-vdW-DF2 single point of a clean slab, with the search for lower states, in the DFT code (72 atoms): 95 s on 16 vCPUs (AMD EPYC).", "rev-vdW-DF2 states of a free atom in the DFT code (1 atoms): 26 s on 8 vCPUs (AMD EPYC).", "rev-vdW-DF2 points that settle a minimum, and its search for lower states, in the DFT code, 6 runs (73 atoms): 30 to 59 s each on one H100.", "rev-vdW-DF2 points that settle a saddle, and its search for lower states, in the DFT code, 14 runs (73 atoms): 38 to 138 s each on one H100.", "rev-vdW-DF2 single points that steer the search in the DFT code, 31 runs (73 atoms): 11 to 21 s each on one H100.", "PBEsol relaxation of a clean slab, 2 runs (72 atoms): 24 to 127 s each on 16 vCPUs (AMD EPYC).", "PBEsol single point of a clean slab, with the search for lower states, in the DFT code (72 atoms): 81 s on 16 vCPUs (AMD EPYC).", "PBEsol states of a free atom in the DFT code (1 atoms): 11 s on 8 vCPUs (AMD EPYC).", "PBEsol points that settle a minimum, and its search for lower states, in the DFT code, 5 runs (73 atoms): 37 to 51 s each on one H100.", "PBEsol points that settle a saddle, and its search for lower states, in the DFT code, 13 runs (73 atoms): 28 to 81 s each on one H100.", "PBEsol single points that steer the search in the DFT code, 31 runs (73 atoms): 11 to 28 s each on one H100.", "HSE06+D3(BJ) single point of a clean slab, with the search for lower states, in the DFT code (72 atoms): 41 s on one H200.", "HSE06+D3(BJ) states of a free atom in the DFT code (1 atoms): 36 s on 8 vCPUs (AMD EPYC).", "HSE06+D3(BJ) single point of a clean slab, for its band edges, in the DFT code (72 atoms): 12 s on one H200.", "HSE06+D3(BJ) single points, with the search for lower states, in the DFT code (73 atoms): 132 s on one H100."]}